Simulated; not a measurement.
{"formula": "Ba3BiHf2O9", "space_group": "P-3m1", "property": "Bader charges", "method": {"name": "r²SCAN, with Bader's analysis of the density", "program": "our DFT code", "known_error": "In our tests on over 100 crystals, our DFT code's and VASP's mean charges of an element differed by 0.01 e in the median, and by about 0.3 e at most, in perchlorates, where our DFT code's match a calculation with all the electrons."}, "notes": ["Sites are numbered by element in the order of the structure's list, and are given only where an element's atoms differ by 0.05 e or more.", "A Bader charge is not an oxidation state: in a salt it's usually smaller, and in an alloy it also counts how the atoms share the space.", "Our own script averages the atoms' charges, and gives any maximum of the density on a bond between two like atoms of a non-metal or metalloid to those atoms.", "The values leave out spin–orbit coupling.", "The remaining notes are on the crystal's structure and ground state.", "r²SCAN can choose the wrong magnetic order, or give one to a crystal that really has none."], "caution": "The crystal's structure or ground state is in some doubt; see the notes after the results.", "structure": {"cell": {"a": 6.002, "c": 7.362}, "sites": [["Ba", "1a", 0, 0, 0], ["Ba", "2d", "1/3", "2/3", 0.3356], ["Bi", "1b", 0, 0, 0.5], ["Hf", "2d", "1/3", "2/3", 0.8413], ["O", "3e", 0.5, 0, 0], ["O", "6i", 0.1724, 0.8276, 0.6756]], "relaxed_in": "r²SCAN", "starting_structure": "a calculated one from the Alexandria database"}, "values": {"mean_charges_e": {"Ba": 1.59, "Bi": 2.21, "Hf": 2.68, "O": -1.37}, "charges_of_unlike_sites_e": {"O1": -1.42, "O2": -1.35}, "mean_basin_volumes_Å3": {"Ba": 23.1, "Bi": 14.1, "Hf": 9.8, "O": 14.1}}, "ground_state": {"method": "r²SCAN", "program": "our DFT code", "energy_above_hull_meV_per_atom": 54, "magnetic_order": "ferromagnetic", "kind_of_order_is_decided_in_this_method": false}, "notes_on_the_results": {"notes": ["The remaining notes are on the crystal's structure and ground state.", "The magnetic order is undecided, since a rougher run with opposed spins, which are slight within the atomic spheres, ended near or below parallel spins and wasn't followed up.", "In r²SCAN, a gap as narrow as this crystal's is often half the real one, or less.", "By the formula's charges, its Bi has a partly filled s shell, so in the real crystal those ions may split into two valences, and have no moments. In our tests the lowest forms of BaBiO₃, SrBiO₃ and BiO₂ had two Bi sites and no moments."]}, "run_times": {"this_property": ["Our DFT code, r²SCAN single point with Bader charges (15 atoms, 144 k-points, spin-polarised): 47 s on 4 vCPUs (AMD EPYC)."]}}